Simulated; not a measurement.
{"formula": "Ba2ZnAs2", "space_group": "Cmc2_1", "property": "lattice thermal conductivity", "of": {"temperature_K": 300}, "method": {"name": "the phonons' Boltzmann equation with three-phonon, four-phonon and isotope scattering, and wave-like tunnelling between branches, on forces from r²SCAN+rVV10", "program": "The DFT code, phono3py 4.13 and FourPhonon 1.3, with our own scripts for the force constants", "known_error": "In our test of r²SCAN near 300 K on 44 crystals that are bonded in three dimensions, it lay typically 13% above single crystals' measured values and 50% above polycrystals', and one in ten was off by a factor of 2."}, "notes": ["The crystal is taken as perfectly ordered, and any mixing of its elements on one kind of site, as in a solid solution, would usually lower the conductivity, and greatly if their masses differ widely.", "The conductivity is a mean over directions, for the perfect lattice as it is at 0 K, whether or not that survives to this temperature.", "The force constants were fitted to the forces in 142 randomly displaced supercells, with Born charges found by perturbation theory with r²SCAN.", "The strongest bonds set the cubic forces' share, which says little of a loosely held atom.", "The carriers' medians are weighted by the heat that each mode carries, and that of the free path needn't be the product of the other two. These medians follow whichever modes still carry the heat, so more scattering can raise them.", "The carriers' speed along a direction is only its part that way, and the figures that name no direction are of the mean.", "Branches are counted from the lowest at each wavevector.", "The phonons' mesh has 918 wavevectors, and a listed mode's share of the heat is that of all its equivalent wavevectors together. The modes nearest Γ also stand for the longer waves that the mesh misses, so their shares, and those of the lowest frequencies, depend on the mesh.", "Tunnelling between branches is in the conductivity, and is left out of the shares of the heat and of the medians.", "An element's sites are numbered in the order in which the structure lists them.", "Wavevectors q are in the reciprocal axes of the conventional cell. After ≡ comes the shortest equivalent one."], "caution": "The crystal's structure or ground state is in some doubt; see the notes after the results.", "structure": {"cell": {"a": 4.396, "b": 18.194, "c": 7.888}, "sites": [["Ba", "4a", 0, 0.029, 0], ["Ba", "4a", 0, 0.2094, 0.316], ["Zn", "4a", 0, 0.3837, 0.098], ["As", "4a", 0, 0.1607, 0.7201], ["As", "4a", 0, 0.4258, 0.799]], "relaxed_in": "r²SCAN+rVV10", "starting_structure": "a calculated one from the Alexandria database"}, "values": {"conductivity_W_per_m_K": 1.6, "conductivity_by_axis_W_per_m_K": {"a": 2.8, "b": 0.87, "c": 1.2}, "isotopically_pure_conductivity_W_per_m_K": 1.6, "conductivity_in_100_nm_grains_W_per_m_K": 1.2, "conductivity_by_axis_within_one_100_nm_grain_W_per_m_K": {"a": 2.1, "b": 0.65, "c": 0.85}, "frequency_below_which_heat_is_carried_in_100_nm_grains_cm-1": {"50%": 46, "90%": 117}, "percent_of_heat_by_the_lowest_three_branches_in_100_nm_grains": 53, "lattice_thermal_diffusivity_mm2_per_s": 1.2, "isochoric_heat_capacity_MJ_per_m3_K": 1.28, "heat_carriers": {"median_free_path_nm": 16, "median_speed_km_per_s": 1.5, "median_lifetime_ps": 10, "percent_of_heat_capacity_that_carries_half_the_heat": 1.7}, "heat_carriers_along_the_best_direction": {"median_speed_km_per_s": 1.3, "median_lifetime_ps": 8.1, "percent_of_heat_capacity_that_carries_half_the_heat": 1.8}, "heat_carriers_along_the_worst_direction": {"median_speed_km_per_s": 1.4, "median_lifetime_ps": 14, "percent_of_heat_capacity_that_carries_half_the_heat": 0.24}, "frequency_below_which_heat_is_carried_cm-1": {"50%": 36, "90%": 104}, "percent_of_heat_by_frequency_cm-1": {"0 to 20": 24, "20 to 40": 31, "40 to 60": 17, "60 to 80": 11, "80 to 100": 5, "100 to 120": 4, "120 to 140": 2, "140 to 160": 2, "over 160": 4}, "percent_of_heat_by_branch": {"1": 21, "2": 20, "3": 22, "4": 5, "5": 5, "6": 4, "7 to 30": 22}, "modes_that_carry_the_most_heat": [{"branch": 3, "at": "q = (1/17, 0, 0)", "equivalent_wavevectors": 2, "frequency_cm-1": 19, "speed_km_per_s": 4.1, "lifetime_ps": 83, "percent_of_heat": 4.1}, {"branch": 3, "at": "q = (1/17, 0, 1/9)", "equivalent_wavevectors": 4, "frequency_cm-1": 24, "speed_km_per_s": 3.7, "lifetime_ps": 30, "percent_of_heat": 2.3}, {"branch": 3, "at": "q = (0, 0, 1/9)", "equivalent_wavevectors": 2, "frequency_cm-1": 14, "speed_km_per_s": 2.9, "lifetime_ps": 80, "percent_of_heat": 2.1}, {"branch": 3, "at": "q = (1/17, 1/3, 1/9)", "equivalent_wavevectors": 8, "frequency_cm-1": 32, "speed_km_per_s": 3.4, "lifetime_ps": 14, "percent_of_heat": 1.9}, {"branch": 1, "at": "q = (1/17, 0, 1/9)", "equivalent_wavevectors": 4, "frequency_cm-1": 13, "speed_km_per_s": 1.9, "lifetime_ps": 91, "percent_of_heat": 1.9}, {"branch": 2, "at": "q = (1/17, 1/3, 1/9)", "equivalent_wavevectors": 8, "frequency_cm-1": 19, "speed_km_per_s": 2.0, "lifetime_ps": 33, "percent_of_heat": 1.5}, {"branch": 3, "at": "q = (1/17, 1/3, 0)", "equivalent_wavevectors": 4, "frequency_cm-1": 28, "speed_km_per_s": 3.8, "lifetime_ps": 15, "percent_of_heat": 1.4}, {"branch": 1, "at": "q = (1/17, 0, 0)", "equivalent_wavevectors": 2, "frequency_cm-1": 10, "speed_km_per_s": 2.2, "lifetime_ps": 98, "percent_of_heat": 1.4}], "heat_capacity_weighted_anharmonic_linewidth_percent_of_frequency": 1.8, "cubic_forces_at_classical_thermal_displacements_percent_of_harmonic": 20, "four_phonon_percent_of_heat_carrying_phonons_scattering": 5, "tunnelling_percent_of_conductivity": 6}, "ground_state": {"method": "r²SCAN+rVV10", "program": "dft", "energy_above_hull_meV_per_atom": 38, "magnetic_order": "none"}, "notes_on_the_results": {"notes": ["The conductivity would be 5% higher without four-phonon scattering, and 2% lower in the relaxation-time approximation.", "Our own correction for the longest sound waves, which phono3py's mesh samples poorly, gives 10% of the conductivity.", "The grains' walls are taken to scatter every phonon. The conductivity in grains includes 0.09 W/(m K) of tunnelling, which was calculated again with the walls' scattering added to the modes' widths. The values by axis within one grain include tunnelling.", "Tunnelling isn't calculated again for the mean values without four-phonon scattering and with one isotope of each element, but is held at 0.09 W/(m K).", "By the fitted force constants, the lowest optical mode at Γ is 50 cm⁻¹, with 59% of its kinetic energy on Ba (42% on Ba2 and 17% on Ba1) and 33% on As (25% on As2); and the lowest mode of the waves that double the cell, at the zone-boundary point q = (1, 0, 0) ≡ (0, 1, 0), is 27 cm⁻¹, moving the atoms mostly along c, with 67% of its kinetic energy on Ba (60% on Ba2), 19% on As (10% on As1) and 13% on Zn. Under 40 cm⁻¹ the fit can be off by tens of cm⁻¹, and can hide a weak instability. A mode can be low because its atoms are heavy, so these shares needn't show which atom is held most loosely.", "A separate calculation of its harmonic spectrum, by frozen waves, found no imaginary mode at its own wavevectors.", "The remaining notes are on the crystal's structure and ground state.", "The crystal lies 38 meV per atom above another structure of this formula, a measured one (COD 4315625) in space group Ibam.", "In r²SCAN+rVV10, a gap as narrow as this crystal's is often half the real one, or less."]}, "run_times": {"this_property": ["Drawing of randomly displaced supercells: 1 s on 4 vCPUs (AMD EPYC).", "r²SCAN+rVV10 single point, 146 runs: from 8 s (30 atoms, 18 k-points) to 2.3 min (50 atoms, 40 k-points) on 16 vCPUs, summing to 1.8 h.", "r²SCAN DFPT permittivity and Born charges with their ground state (10 atoms, 120 k-points, further k-points of its own for the field's response): 2.1 min on 16 vCPUs (Intel Xeon).", "phono3py and FourPhonon, phonon Boltzmann transport with three-phonon scattering and randomly sampled four-phonon processes, after a fit of force constants to given forces (10 atoms, 918 three-phonon q-points): 3.8 min on 16 vCPUs (Intel Xeon).", "Together these used 30 vCPU-hours."]}}